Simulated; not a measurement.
{"series": "Wet etching of SiH(SiH₃)₂–H, with 3 further water molecules", "what_changes": "the etchant", "about": "These values are gathered from the members' own records, and the series may have further members that aren't given here. A pair of members is compared in the methods that have both. The methods disagree on it if two put it in opposite orders, each by more than any stated margin, and it's otherwise too close to tell if one is within that margin. Signs are counted likewise. A percentage is null where the mean size is within the margin. Agreement between methods doesn't show that they're right.", "quantities": [{"quantity": "the free-energy barrier at 25 °C, in kJ/mol, as the largest rise from the separate reactants, their complex or an intermediate", "methods_and_checks": ["Each cluster is a free molecule, whose name gives the bond that breaks after a dash, or as atoms 1 and 2 of its SMILES, and one step's rate isn't a film's etch rate. The functionals' values are def2-TZVPD single points by PySCF 2.15.1, in SMD water unless another continuum is named, on B3LYP-D4's structures, which a learned potential proposed, and with B3LYP-D4's vibrations. Any CCSD(T) is Psi4 1.11's DLPNO, with MP2's correction to the basis limit and ωB97M-V's solvation. The separate reactants are the cluster alone, and the etchant with its waters, each at 1 mol/L but for water, which is pure. Every method's barrier is along the path whose top is the lowest found by ωB97M-V, though it may start from a minimum beside that path, and every method's highest free energy is on that same path, which needn't be the lowest by the other methods. These calculations missed their check against measurements. ωB97M-V's barriers are 13 kJ/mol (17%) off on average for molecules in water, and order 49 of 53 clearly different pairs rightly, but its differences are about as far off as the measured ones are large. Against films' etch rates it's 27 kJ/mol (30%) off for Si, Ge and their compounds, and 44 (54%) too low for metals' oxides. It orders only 24 of 35 clear pairs of films rightly, and wrongly makes nitride faster than silica in dilute HF, and Ge slower than Si in H₂O₂.", {"for": ["OH⁻", "H₃O⁺ (hydrolysis)", "water, helped by HF", "water, helped by H₃PO₄", "water, helped by NH₃", "water, helped by ethylenediamine", "OH⁻ with N(CH₃)₄⁺"], "about": "Water's own path also runs in such a bath, so a barrier above water's doesn't mean that this etchant slows the step."}, {"for": ["H₃O⁺ (hydrolysis)"], "about": "H₃O⁺ has to stay beside the bond, and one of its own few waters attacks, so its barrier is probably higher than in a bath. "}, {"for": ["two HF", "HF with H₃O⁺", "F⁻ with NH₄⁺", "HF₂⁻ with NH₄⁺", "HF with HCl", "HF with acetic acid", "HCl", "OH⁻ with N(CH₃)₄⁺", "H₂O₂ with H₃O⁺, as an oxidant", "H₂O₂ with HF, as an oxidant", "H₂O₂ with F⁻, as an oxidant", "H₂O₂ with NH₃, as an oxidant", "H₂O₂ with HCl, as an oxidant", "H₂SO₅, as an oxidant"], "about": "The etchant's parts start together, and the cost of bringing them together from a dilute bath is left out."}, {"for": ["H₂O₂, as an oxidant", "HO₂⁻, as an oxidant", "H₂O₂ with H₃O⁺, as an oxidant", "H₂O₂ with HF, as an oxidant", "H₂O₂ with F⁻, as an oxidant", "H₂O₂ with NH₃, as an oxidant", "H₂O₂ with HCl, as an oxidant", "H₂SO₅, as an oxidant"], "about": "In our oxidations by peroxides, ωB97M-V is on average 14 kJ/mol (about 12% of the barrier) above CCSD(T) at 100 highest saddles whose O–O is over 1.7 Å, by up to 49, but on average level with it at 292 shorter ones. So a barrier with a long O–O is probably too high, and its choice between two mechanisms with unlike O–O lengths is unreliable."}, {"for": ["H₂O₂, as an oxidant", "HO₂⁻, as an oxidant", "H₂O₂ with H₃O⁺, as an oxidant", "H₂O₂ with HF, as an oxidant", "H₂O₂ with F⁻, as an oxidant", "H₂O₂ with NH₃, as an oxidant", "H₂O₂ with HCl, as an oxidant", "H₂SO₅, as an oxidant", "HOCl, as an oxidant", "ClO⁻, as an oxidant", "Cl₂, as an oxidant", "Br₂, as an oxidant"], "about": "The products' complex is the lowest oxidised form that was found, which may lie further steps beyond the last saddle."}, {"for": ["HOCl, as an oxidant", "ClO⁻, as an oxidant"], "about": "The search sought only the transfer of the oxidant's O, and not of its Cl, which may be much faster."}], "members": [{"member": "water", "note": "Associative.", "ωB97M-V": 127.8, "PBE0-D3(BJ)": 118.0, "r²SCAN-D4": 110.8, "LC-ωPBE-D3(BJ)": 125.9, "CCSD(T)": 145.0, "ωB97M-V in C-PCM": 137.3}, {"member": "OH⁻", "note": "Associative.", "ωB97M-V": 65.7, "PBE0-D3(BJ)": 66.0, "LC-ωPBE-D3(BJ)": 73.6, "CCSD(T)": 76.2, "ωB97M-V in C-PCM": 65.9}, {"member": "H₃O⁺ (hydrolysis)", "note": "Direct.", "PBE0-D3(BJ)": 133.5, "r²SCAN-D4": 127.1, "LC-ωPBE-D3(BJ)": 139.4, "CCSD(T)": 150.4, "ωB97M-V in C-PCM": 138.7}, {"member": "HF", "note": "Associative.", "ωB97M-V": 85.8, "PBE0-D3(BJ)": 84.2, "r²SCAN-D4": 81.2, "LC-ωPBE-D3(BJ)": 89.3, "CCSD(T)": 101.8, "ωB97M-V in C-PCM": 99.0}, {"member": "F⁻", "note": "Associative.", "ωB97M-V": 117.4, "PBE0-D3(BJ)": 110.9, "r²SCAN-D4": 100.6, "LC-ωPBE-D3(BJ)": 121.9, "CCSD(T)": 127.8, "ωB97M-V in C-PCM": 114.9}, {"member": "HF₂⁻", "note": "Associative.", "ωB97M-V": 86.5, "PBE0-D3(BJ)": 83.7, "r²SCAN-D4": 73.8, "LC-ωPBE-D3(BJ)": 92.7, "CCSD(T)": 99.9, "ωB97M-V in C-PCM": 85.0}, {"member": "two HF", "note": "Associative. Its zero leaves out the coming together of HF and HF from a dilute bath, whose free energy is +4 kJ/mol by ωB97M-V at 1 mol/L, from three waters round each.", "ωB97M-V": 92.5, "PBE0-D3(BJ)": 90.9, "r²SCAN-D4": 83.3, "LC-ωPBE-D3(BJ)": 94.7, "CCSD(T)": 108.6, "ωB97M-V in C-PCM": 106.7}, {"member": "H₂F₃⁻", "note": "Associative.", "ωB97M-V": 80.4, "PBE0-D3(BJ)": 74.0, "r²SCAN-D4": 65.3, "LC-ωPBE-D3(BJ)": 83.5, "CCSD(T)": 95.0, "ωB97M-V in C-PCM": 90.2}, {"member": "HF with H₃O⁺", "note": "Direct. Its zero leaves out the coming together of HF and H₃O⁺ from a dilute bath, whose free energy is +21 kJ/mol by ωB97M-V at 1 mol/L, from three waters round each.", "ωB97M-V": 101.6, "PBE0-D3(BJ)": 99.1, "r²SCAN-D4": 91.4, "LC-ωPBE-D3(BJ)": 104.8, "CCSD(T)": 112.6, "ωB97M-V in C-PCM": 112.0}, {"member": "F⁻ with NH₄⁺", "note": "Associative. Its zero leaves out the coming together of F⁻ and NH₄⁺ from a dilute bath, whose free energy is −6 kJ/mol by ωB97M-V at 1 mol/L, from three waters round each.", "ωB97M-V": 112.5, "PBE0-D3(BJ)": 106.1, "r²SCAN-D4": 98.5, "LC-ωPBE-D3(BJ)": 119.2, "CCSD(T)": 121.1, "ωB97M-V in C-PCM": 109.2}, {"member": "HF₂⁻ with NH₄⁺", "note": "Associative. Its zero leaves out the coming together of HF₂⁻ and NH₄⁺ from a dilute bath, whose free energy is +11 kJ/mol by ωB97M-V at 1 mol/L, from three waters round each.", "ωB97M-V": 83.3, "PBE0-D3(BJ)": 83.1, "r²SCAN-D4": 75.0, "LC-ωPBE-D3(BJ)": 87.7, "CCSD(T)": 94.5, "ωB97M-V in C-PCM": 88.9}, {"member": "HF with HCl", "note": "Direct. Its zero leaves out the coming together of Cl⁻, H₃O⁺ and HF from a dilute bath, whose free energy is +45 kJ/mol by ωB97M-V at 1 mol/L, from three waters round each.", "ωB97M-V": 95.9, "PBE0-D3(BJ)": 93.5, "r²SCAN-D4": 86.2, "LC-ωPBE-D3(BJ)": 98.5, "CCSD(T)": 106.3, "ωB97M-V in C-PCM": 104.6}, {"member": "HF with acetic acid", "note": "Associative. Its zero leaves out the coming together of C₂H₄O₂ and HF from a dilute bath, whose free energy is +5 kJ/mol by ωB97M-V at 1 mol/L, from three waters round each.", "ωB97M-V": 84.0, "PBE0-D3(BJ)": 84.9, "r²SCAN-D4": 79.6, "LC-ωPBE-D3(BJ)": 84.9, "ωB97M-V in C-PCM": 102.8}, {"member": "water, helped by HF", "note": "Associative.", "ωB97M-V": 134.3, "PBE0-D3(BJ)": 128.6, "r²SCAN-D4": 127.0, "LC-ωPBE-D3(BJ)": 131.7, "CCSD(T)": 149.9, "ωB97M-V in C-PCM": 154.5}, {"member": "H₃PO₄", "note": "Direct.", "ωB97M-V": 113.0, "PBE0-D3(BJ)": 103.8, "r²SCAN-D4": 99.7, "LC-ωPBE-D3(BJ)": 110.5, "CCSD(T)": 127.9, "ωB97M-V in C-PCM": 123.8}, {"member": "water, helped by H₃PO₄", "note": "Direct.", "ωB97M-V": 133.8, "PBE0-D3(BJ)": 122.1, "r²SCAN-D4": 115.2, "LC-ωPBE-D3(BJ)": 129.2, "CCSD(T)": 151.4, "ωB97M-V in C-PCM": 142.9}, {"member": "HCl", "note": "Direct. Its zero leaves out the coming together of Cl⁻ and H₃O⁺ from a dilute bath, whose free energy is +22 kJ/mol by ωB97M-V at 1 mol/L, from three waters round each.", "ωB97M-V": 106.0, "PBE0-D3(BJ)": 101.0, "r²SCAN-D4": 97.8, "LC-ωPBE-D3(BJ)": 105.3, "CCSD(T)": 112.2, "ωB97M-V in C-PCM": 107.8}, {"member": "NH₃", "note": "Direct. Its record lists a doubt.", "ωB97M-V": 163.2, "PBE0-D3(BJ)": 155.5, "r²SCAN-D4": 154.6, "LC-ωPBE-D3(BJ)": 162.8, "CCSD(T)": 178.3, "ωB97M-V in C-PCM": 167.4}, {"member": "water, helped by NH₃", "note": "Associative.", "ωB97M-V": 94.4, "PBE0-D3(BJ)": 83.7, "r²SCAN-D4": 75.7, "LC-ωPBE-D3(BJ)": 91.5, "CCSD(T)": 106.5, "ωB97M-V in C-PCM": 100.0}, {"member": "water, helped by ethylenediamine", "note": "Associative.", "ωB97M-V": 85.2, "PBE0-D3(BJ)": 72.8, "r²SCAN-D4": 67.9, "LC-ωPBE-D3(BJ)": 82.1, "ωB97M-V in C-PCM": 83.8}, {"member": "OH⁻ with N(CH₃)₄⁺", "note": "Associative. Its zero leaves out the coming together of C₄H₁₂N⁺ and OH⁻ from a dilute bath, whose free energy is +6 kJ/mol by ωB97M-V at 1 mol/L, from three waters round each. Its record lists a doubt.", "ωB97M-V": 66.0, "PBE0-D3(BJ)": 70.6, "r²SCAN-D4": 69.7, "LC-ωPBE-D3(BJ)": 74.4, "ωB97M-V in C-PCM": 63.9}, {"member": "NH₂O⁻", "note": "Associative.", "ωB97M-V": 79.0, "PBE0-D3(BJ)": 76.6, "r²SCAN-D4": 68.4, "LC-ωPBE-D3(BJ)": 83.3, "CCSD(T)": 91.6, "ωB97M-V in C-PCM": 78.0}, {"member": "HO₂⁻, keeping its O–O bond", "note": "Associative.", "ωB97M-V": 89.1, "PBE0-D3(BJ)": 78.4, "r²SCAN-D4": 67.5, "LC-ωPBE-D3(BJ)": 93.9, "CCSD(T)": 95.0, "ωB97M-V in C-PCM": 81.9}, {"member": "H₂O₂, as an oxidant", "note": "Oxidation in several steps. Its record lists a doubt.", "ωB97M-V": 145.8, "PBE0-D3(BJ)": 132.1, "r²SCAN-D4": 103.1, "LC-ωPBE-D3(BJ)": 165.8, "CCSD(T)": 148.7, "ωB97M-V in C-PCM": 148.9}, {"member": "HO₂⁻, as an oxidant", "note": "Oxidation in several steps.", "ωB97M-V": 98.9, "PBE0-D3(BJ)": 82.1, "r²SCAN-D4": 50.6, "LC-ωPBE-D3(BJ)": 123.2, "CCSD(T)": 85.2, "ωB97M-V in C-PCM": 91.5}, {"member": "H₂O₂ with H₃O⁺, as an oxidant", "note": "Oxidation in one step. Its zero leaves out the coming together of H₂O₂ and H₃O⁺ from a dilute bath, whose free energy is +17 kJ/mol by ωB97M-V at 1 mol/L, from three waters round each. Its record lists a doubt.", "ωB97M-V": 151.5, "PBE0-D3(BJ)": 124.6, "r²SCAN-D4": 91.3, "LC-ωPBE-D3(BJ)": 173.2, "CCSD(T)": 140.7, "ωB97M-V in C-PCM": 148.6}, {"member": "H₂O₂ with HF, as an oxidant", "note": "Oxidation in one step. Its zero leaves out the coming together of HF and H₂O₂ from a dilute bath, whose free energy is +10 kJ/mol by ωB97M-V at 1 mol/L, from three waters round each. Its record lists a doubt.", "ωB97M-V": 145.7, "PBE0-D3(BJ)": 130.7, "r²SCAN-D4": 103.6, "LC-ωPBE-D3(BJ)": 164.9, "CCSD(T)": 145.8, "ωB97M-V in C-PCM": 151.3}, {"member": "H₂O₂ with F⁻, as an oxidant", "note": "Oxidation in several steps. Its zero leaves out the coming together of F⁻ and H₂O₂ from a dilute bath, whose free energy is −6 kJ/mol by ωB97M-V at 1 mol/L, from three waters round each.", "ωB97M-V": 142.3, "PBE0-D3(BJ)": 124.2, "r²SCAN-D4": 93.0, "LC-ωPBE-D3(BJ)": 168.7, "CCSD(T)": 138.8, "ωB97M-V in C-PCM": 137.8}, {"member": "H₂O₂ with NH₃, as an oxidant", "note": "Oxidation in several steps. Its zero leaves out the coming together of NH₃ and H₂O₂ from a dilute bath, whose free energy is +3 kJ/mol by ωB97M-V at 1 mol/L, from three waters round each.", "ωB97M-V": 112.9, "PBE0-D3(BJ)": 96.0, "r²SCAN-D4": 66.1, "LC-ωPBE-D3(BJ)": 132.8, "CCSD(T)": 104.7, "ωB97M-V in C-PCM": 115.4}, {"member": "H₂O₂ with HCl, as an oxidant", "note": "Oxidation in one step. Its zero leaves out the coming together of Cl⁻, H₃O⁺ and H₂O₂ from a dilute bath, whose free energy is +42 kJ/mol by ωB97M-V at 1 mol/L, from three waters round each.", "ωB97M-V": 140.3, "PBE0-D3(BJ)": 118.5, "r²SCAN-D4": 86.3, "LC-ωPBE-D3(BJ)": 161.5, "CCSD(T)": 127.6, "ωB97M-V in C-PCM": 139.6}, {"member": "H₂SO₅, as an oxidant", "note": "Oxidation in one step. Its zero leaves out the coming together of HSO₅⁻ and H₃O⁺ from a dilute bath, whose free energy is +20 kJ/mol by ωB97M-V at 1 mol/L, from three waters round each. Its record lists a doubt.", "ωB97M-V": 144.9, "PBE0-D3(BJ)": 113.6, "r²SCAN-D4": 80.5, "LC-ωPBE-D3(BJ)": 163.7, "ωB97M-V in C-PCM": 153.8}, {"member": "HOCl, as an oxidant", "note": "Oxidation in one step.", "ωB97M-V": 140.8, "PBE0-D3(BJ)": 110.8, "r²SCAN-D4": 81.0, "LC-ωPBE-D3(BJ)": 161.8, "CCSD(T)": 136.2, "ωB97M-V in C-PCM": 152.7}, {"member": "ClO⁻, as an oxidant", "note": "Oxidation in several steps.", "ωB97M-V": 99.3, "PBE0-D3(BJ)": 79.1, "r²SCAN-D4": 51.4, "LC-ωPBE-D3(BJ)": 126.2, "CCSD(T)": 92.9, "ωB97M-V in C-PCM": 93.4}, {"member": "Cl₂, as an oxidant", "note": "Oxidation in one step.", "ωB97M-V": 52.8, "PBE0-D3(BJ)": 44.3, "r²SCAN-D4": 43.5, "LC-ωPBE-D3(BJ)": 54.2, "CCSD(T)": 54.4, "ωB97M-V in C-PCM": 58.9}, {"member": "Br₂, as an oxidant", "note": "Oxidation in one step. Its record lists a doubt.", "ωB97M-V": 42.7, "PBE0-D3(BJ)": 36.5, "r²SCAN-D4": 38.5, "LC-ωPBE-D3(BJ)": 40.8, "ωB97M-V in C-PCM": 47.9}]}, {"quantity": "the path's highest free energy above the separate reactants at 25 °C, in kJ/mol", "methods_and_checks": ["Each cluster is a free molecule, whose name gives the bond that breaks after a dash, or as atoms 1 and 2 of its SMILES, and one step's rate isn't a film's etch rate. The functionals' values are def2-TZVPD single points by PySCF 2.15.1, in SMD water unless another continuum is named, on B3LYP-D4's structures, which a learned potential proposed, and with B3LYP-D4's vibrations. Any CCSD(T) is Psi4 1.11's DLPNO, with MP2's correction to the basis limit and ωB97M-V's solvation. The separate reactants are the cluster alone, and the etchant with its waters, each at 1 mol/L but for water, which is pure. Every method's barrier is along the path whose top is the lowest found by ωB97M-V, though it may start from a minimum beside that path, and every method's highest free energy is on that same path, which needn't be the lowest by the other methods. These calculations missed their check against measurements. ωB97M-V's barriers are 13 kJ/mol (17%) off on average for molecules in water, and order 49 of 53 clearly different pairs rightly, but its differences are about as far off as the measured ones are large. Against films' etch rates it's 27 kJ/mol (30%) off for Si, Ge and their compounds, and 44 (54%) too low for metals' oxides. It orders only 24 of 35 clear pairs of films rightly, and wrongly makes nitride faster than silica in dilute HF, and Ge slower than Si in H₂O₂.", {"for": ["OH⁻", "H₃O⁺ (hydrolysis)", "water, helped by HF", "water, helped by H₃PO₄", "water, helped by NH₃", "water, helped by ethylenediamine", "OH⁻ with N(CH₃)₄⁺"], "about": "Water's own path also runs in such a bath, so a barrier above water's doesn't mean that this etchant slows the step."}, {"for": ["H₃O⁺ (hydrolysis)"], "about": "H₃O⁺ has to stay beside the bond, and one of its own few waters attacks, so its barrier is probably higher than in a bath. "}, {"for": ["two HF", "HF with H₃O⁺", "F⁻ with NH₄⁺", "HF₂⁻ with NH₄⁺", "HF with HCl", "HF with acetic acid", "HCl", "OH⁻ with N(CH₃)₄⁺", "H₂O₂ with H₃O⁺, as an oxidant", "H₂O₂ with HF, as an oxidant", "H₂O₂ with F⁻, as an oxidant", "H₂O₂ with NH₃, as an oxidant", "H₂O₂ with HCl, as an oxidant", "H₂SO₅, as an oxidant"], "about": "The etchant's parts start together, and the cost of bringing them together from a dilute bath is left out."}, {"for": ["H₂O₂, as an oxidant", "HO₂⁻, as an oxidant", "H₂O₂ with H₃O⁺, as an oxidant", "H₂O₂ with HF, as an oxidant", "H₂O₂ with F⁻, as an oxidant", "H₂O₂ with NH₃, as an oxidant", "H₂O₂ with HCl, as an oxidant", "H₂SO₅, as an oxidant"], "about": "In our oxidations by peroxides, ωB97M-V is on average 14 kJ/mol (about 12% of the barrier) above CCSD(T) at 100 highest saddles whose O–O is over 1.7 Å, by up to 49, but on average level with it at 292 shorter ones. So a barrier with a long O–O is probably too high, and its choice between two mechanisms with unlike O–O lengths is unreliable."}, {"for": ["H₂O₂, as an oxidant", "HO₂⁻, as an oxidant", "H₂O₂ with H₃O⁺, as an oxidant", "H₂O₂ with HF, as an oxidant", "H₂O₂ with F⁻, as an oxidant", "H₂O₂ with NH₃, as an oxidant", "H₂O₂ with HCl, as an oxidant", "H₂SO₅, as an oxidant", "HOCl, as an oxidant", "ClO⁻, as an oxidant", "Cl₂, as an oxidant", "Br₂, as an oxidant"], "about": "The products' complex is the lowest oxidised form that was found, which may lie further steps beyond the last saddle."}, {"for": ["HOCl, as an oxidant", "ClO⁻, as an oxidant"], "about": "The search sought only the transfer of the oxidant's O, and not of its Cl, which may be much faster."}], "members": [{"member": "water", "ωB97M-V": 127.8, "PBE0-D3(BJ)": 118.0, "r²SCAN-D4": 110.8, "LC-ωPBE-D3(BJ)": 125.9, "CCSD(T)": 145.0, "ωB97M-V in C-PCM": 137.3}, {"member": "OH⁻", "ωB97M-V": 65.7, "PBE0-D3(BJ)": 66.0, "LC-ωPBE-D3(BJ)": 73.6, "CCSD(T)": 76.2, "ωB97M-V in C-PCM": 65.9}, {"member": "H₃O⁺ (hydrolysis)", "PBE0-D3(BJ)": 133.5, "r²SCAN-D4": 127.1, "LC-ωPBE-D3(BJ)": 139.4, "CCSD(T)": 150.4, "ωB97M-V in C-PCM": 138.7}, {"member": "HF", "ωB97M-V": 85.8, "PBE0-D3(BJ)": 84.2, "r²SCAN-D4": 81.2, "LC-ωPBE-D3(BJ)": 89.3, "CCSD(T)": 101.8, "ωB97M-V in C-PCM": 99.0}, {"member": "F⁻", "ωB97M-V": 117.4, "PBE0-D3(BJ)": 110.9, "r²SCAN-D4": 100.6, "LC-ωPBE-D3(BJ)": 121.9, "CCSD(T)": 127.8, "ωB97M-V in C-PCM": 114.9}, {"member": "HF₂⁻", "ωB97M-V": 86.5, "PBE0-D3(BJ)": 83.7, "r²SCAN-D4": 73.8, "LC-ωPBE-D3(BJ)": 92.7, "CCSD(T)": 99.9, "ωB97M-V in C-PCM": 85.0}, {"member": "two HF", "ωB97M-V": 92.5, "PBE0-D3(BJ)": 90.9, "r²SCAN-D4": 83.3, "LC-ωPBE-D3(BJ)": 94.7, "CCSD(T)": 108.6, "ωB97M-V in C-PCM": 106.7}, {"member": "H₂F₃⁻", "ωB97M-V": 80.4, "PBE0-D3(BJ)": 74.0, "r²SCAN-D4": 65.3, "LC-ωPBE-D3(BJ)": 83.5, "CCSD(T)": 95.0, "ωB97M-V in C-PCM": 90.2}, {"member": "HF with H₃O⁺", "ωB97M-V": 101.6, "PBE0-D3(BJ)": 99.1, "r²SCAN-D4": 91.4, "LC-ωPBE-D3(BJ)": 104.8, "CCSD(T)": 112.6, "ωB97M-V in C-PCM": 112.0}, {"member": "F⁻ with NH₄⁺", "ωB97M-V": 112.5, "PBE0-D3(BJ)": 106.1, "r²SCAN-D4": 98.5, "LC-ωPBE-D3(BJ)": 119.2, "CCSD(T)": 121.1, "ωB97M-V in C-PCM": 109.2}, {"member": "HF₂⁻ with NH₄⁺", "ωB97M-V": 83.3, "PBE0-D3(BJ)": 83.1, "r²SCAN-D4": 75.0, "LC-ωPBE-D3(BJ)": 87.7, "CCSD(T)": 94.5, "ωB97M-V in C-PCM": 88.9}, {"member": "HF with HCl", "ωB97M-V": 95.9, "PBE0-D3(BJ)": 93.5, "r²SCAN-D4": 86.2, "LC-ωPBE-D3(BJ)": 98.5, "CCSD(T)": 106.3, "ωB97M-V in C-PCM": 104.6}, {"member": "HF with acetic acid", "ωB97M-V": 84.0, "PBE0-D3(BJ)": 84.9, "r²SCAN-D4": 79.6, "LC-ωPBE-D3(BJ)": 84.9, "ωB97M-V in C-PCM": 102.8}, {"member": "water, helped by HF", "ωB97M-V": 134.3, "PBE0-D3(BJ)": 128.6, "r²SCAN-D4": 127.0, "LC-ωPBE-D3(BJ)": 131.7, "CCSD(T)": 149.9, "ωB97M-V in C-PCM": 154.5}, {"member": "H₃PO₄", "ωB97M-V": 113.0, "PBE0-D3(BJ)": 103.8, "r²SCAN-D4": 99.7, "LC-ωPBE-D3(BJ)": 110.5, "CCSD(T)": 127.9, "ωB97M-V in C-PCM": 123.8}, {"member": "water, helped by H₃PO₄", "ωB97M-V": 133.8, "PBE0-D3(BJ)": 122.1, "r²SCAN-D4": 115.2, "LC-ωPBE-D3(BJ)": 129.2, "CCSD(T)": 151.4, "ωB97M-V in C-PCM": 142.9}, {"member": "HCl", "ωB97M-V": 106.0, "PBE0-D3(BJ)": 101.0, "r²SCAN-D4": 97.8, "LC-ωPBE-D3(BJ)": 105.3, "CCSD(T)": 112.2, "ωB97M-V in C-PCM": 107.8}, {"member": "NH₃", "ωB97M-V": 163.2, "PBE0-D3(BJ)": 155.5, "r²SCAN-D4": 154.6, "LC-ωPBE-D3(BJ)": 162.8, "CCSD(T)": 178.3, "ωB97M-V in C-PCM": 167.4}, {"member": "water, helped by NH₃", "ωB97M-V": 94.4, "PBE0-D3(BJ)": 83.7, "r²SCAN-D4": 75.7, "LC-ωPBE-D3(BJ)": 91.5, "CCSD(T)": 106.5, "ωB97M-V in C-PCM": 100.0}, {"member": "water, helped by ethylenediamine", "ωB97M-V": 85.2, "PBE0-D3(BJ)": 72.8, "r²SCAN-D4": 67.9, "LC-ωPBE-D3(BJ)": 82.1, "ωB97M-V in C-PCM": 83.8}, {"member": "OH⁻ with N(CH₃)₄⁺", "ωB97M-V": 66.0, "PBE0-D3(BJ)": 70.6, "r²SCAN-D4": 69.7, "LC-ωPBE-D3(BJ)": 74.4, "ωB97M-V in C-PCM": 63.9}, {"member": "NH₂O⁻", "ωB97M-V": 79.0, "PBE0-D3(BJ)": 76.6, "r²SCAN-D4": 68.4, "LC-ωPBE-D3(BJ)": 83.3, "CCSD(T)": 91.6, "ωB97M-V in C-PCM": 78.0}, {"member": "HO₂⁻, keeping its O–O bond", "ωB97M-V": 89.1, "PBE0-D3(BJ)": 78.4, "r²SCAN-D4": 67.5, "LC-ωPBE-D3(BJ)": 93.9, "CCSD(T)": 95.0, "ωB97M-V in C-PCM": 81.9}, {"member": "H₂O₂, as an oxidant", "ωB97M-V": 145.8, "PBE0-D3(BJ)": 132.1, "r²SCAN-D4": 103.1, "LC-ωPBE-D3(BJ)": 165.8, "CCSD(T)": 148.7, "ωB97M-V in C-PCM": 148.9}, {"member": "HO₂⁻, as an oxidant", "ωB97M-V": 98.9, "PBE0-D3(BJ)": 82.1, "r²SCAN-D4": 50.6, "LC-ωPBE-D3(BJ)": 123.2, "CCSD(T)": 85.2, "ωB97M-V in C-PCM": 91.5}, {"member": "H₂O₂ with H₃O⁺, as an oxidant", "ωB97M-V": 151.5, "PBE0-D3(BJ)": 124.6, "r²SCAN-D4": 91.3, "LC-ωPBE-D3(BJ)": 173.2, "CCSD(T)": 140.7, "ωB97M-V in C-PCM": 148.6}, {"member": "H₂O₂ with HF, as an oxidant", "ωB97M-V": 145.7, "PBE0-D3(BJ)": 130.7, "r²SCAN-D4": 103.6, "LC-ωPBE-D3(BJ)": 164.9, "CCSD(T)": 145.8, "ωB97M-V in C-PCM": 151.3}, {"member": "H₂O₂ with F⁻, as an oxidant", "ωB97M-V": 142.3, "PBE0-D3(BJ)": 124.2, "r²SCAN-D4": 93.0, "LC-ωPBE-D3(BJ)": 168.7, "CCSD(T)": 138.8, "ωB97M-V in C-PCM": 137.8}, {"member": "H₂O₂ with NH₃, as an oxidant", "ωB97M-V": 112.9, "PBE0-D3(BJ)": 96.0, "r²SCAN-D4": 66.1, "LC-ωPBE-D3(BJ)": 132.8, "CCSD(T)": 104.7, "ωB97M-V in C-PCM": 115.4}, {"member": "H₂O₂ with HCl, as an oxidant", "ωB97M-V": 140.3, "PBE0-D3(BJ)": 118.5, "r²SCAN-D4": 86.3, "LC-ωPBE-D3(BJ)": 161.5, "CCSD(T)": 127.6, "ωB97M-V in C-PCM": 139.6}, {"member": "H₂SO₅, as an oxidant", "ωB97M-V": 144.9, "PBE0-D3(BJ)": 113.6, "r²SCAN-D4": 80.5, "LC-ωPBE-D3(BJ)": 163.7, "ωB97M-V in C-PCM": 153.8}, {"member": "HOCl, as an oxidant", "ωB97M-V": 140.8, "PBE0-D3(BJ)": 110.8, "r²SCAN-D4": 81.0, "LC-ωPBE-D3(BJ)": 161.8, "CCSD(T)": 136.2, "ωB97M-V in C-PCM": 152.7}, {"member": "ClO⁻, as an oxidant", "ωB97M-V": 99.3, "PBE0-D3(BJ)": 79.1, "r²SCAN-D4": 51.4, "LC-ωPBE-D3(BJ)": 126.2, "CCSD(T)": 92.9, "ωB97M-V in C-PCM": 93.4}, {"member": "Cl₂, as an oxidant", "ωB97M-V": 52.8, "PBE0-D3(BJ)": 44.3, "r²SCAN-D4": 43.5, "LC-ωPBE-D3(BJ)": 54.2, "CCSD(T)": 54.4, "ωB97M-V in C-PCM": 58.9}, {"member": "Br₂, as an oxidant", "ωB97M-V": 42.7, "PBE0-D3(BJ)": 36.5, "r²SCAN-D4": 38.5, "LC-ωPBE-D3(BJ)": 40.8, "ωB97M-V in C-PCM": 47.9}]}, {"quantity": "the free energy of the whole reaction with the neutral reagent, between separate molecules with no explicit water at 25 °C, in kJ/mol", "methods_and_checks": ["Each cluster is a free molecule, whose name gives the bond that breaks after a dash, or as atoms 1 and 2 of its SMILES, and one step's rate isn't a film's etch rate. The functionals' values are def2-TZVPD single points by PySCF 2.15.1, in SMD water unless another continuum is named, on B3LYP-D4's structures, which a learned potential proposed, and with B3LYP-D4's vibrations. Any CCSD(T) is Psi4 1.11's DLPNO, with MP2's correction to the basis limit and ωB97M-V's solvation. The separate reactants are the cluster alone, and the etchant with its waters, each at 1 mol/L but for water, which is pure.", "Against eight measured equilibria, ωB97M-V's net reactions are 28 kJ/mol (109%) too favourable for the four in which HF replaces a borate's OH, and 6 (47%) off on average for the rest.", {"for": ["HF"], "about": "Against the NBS tables (Wagman et al., J. Phys. Chem. Ref. Data 11, Suppl. 2, 1982), ωB97M-V in SMD hydrates a lone HF 14 kJ/mol (43%) too weakly, and a water 4 kJ/mol (16%) too strongly, which by itself makes the side with HF too high."}], "members": [{"member": "water", "ωB97M-V": -41.3, "PBE0-D3(BJ)": -34.7, "r²SCAN-D4": -45.9, "LC-ωPBE-D3(BJ)": -37.4, "CCSD(T)": -39.3, "ωB97M-V in C-PCM": -48.6}, {"member": "HF", "ωB97M-V": -73.3, "PBE0-D3(BJ)": -63.7, "r²SCAN-D4": -78.0, "LC-ωPBE-D3(BJ)": -67.9, "CCSD(T)": -70.8, "ωB97M-V in C-PCM": -77.9}, {"member": "H₃PO₄", "ωB97M-V": -39.3, "PBE0-D3(BJ)": -32.2, "r²SCAN-D4": -40.1, "LC-ωPBE-D3(BJ)": -39.2, "CCSD(T)": -38.8, "ωB97M-V in C-PCM": -44.3}, {"member": "HCl", "ωB97M-V": -57.9, "PBE0-D3(BJ)": -56.0, "r²SCAN-D4": -60.9, "LC-ωPBE-D3(BJ)": -55.1, "CCSD(T)": -57.4, "ωB97M-V in C-PCM": -59.0}, {"member": "NH₃", "ωB97M-V": -5.5, "PBE0-D3(BJ)": -1.1, "r²SCAN-D4": -6.9, "LC-ωPBE-D3(BJ)": -5.1, "CCSD(T)": -4.2, "ωB97M-V in C-PCM": -7.8}, {"member": "H₂O₂, as an oxidant", "ωB97M-V": -398.8, "PBE0-D3(BJ)": -393.0, "r²SCAN-D4": -395.1, "LC-ωPBE-D3(BJ)": -399.4, "CCSD(T)": -409.6, "ωB97M-V in C-PCM": -396.2}, {"member": "H₂SO₅, as an oxidant", "ωB97M-V": -421.0, "PBE0-D3(BJ)": -415.0, "r²SCAN-D4": -409.7, "LC-ωPBE-D3(BJ)": -425.1, "CCSD(T)": -429.4, "ωB97M-V in C-PCM": -417.4}, {"member": "HOCl, as an oxidant", "ωB97M-V": -314.0, "PBE0-D3(BJ)": -309.5, "r²SCAN-D4": -313.4, "LC-ωPBE-D3(BJ)": -318.6, "CCSD(T)": -319.0, "ωB97M-V in C-PCM": -314.2}, {"member": "Cl₂, as an oxidant", "ωB97M-V": -268.5, "PBE0-D3(BJ)": -267.1, "r²SCAN-D4": -269.3, "LC-ωPBE-D3(BJ)": -276.9, "CCSD(T)": -270.3, "ωB97M-V in C-PCM": -268.1}, {"member": "Br₂, as an oxidant", "ωB97M-V": -189.7, "PBE0-D3(BJ)": -188.4, "r²SCAN-D4": -189.0, "LC-ωPBE-D3(BJ)": -198.3, "CCSD(T)": -187.4, "ωB97M-V in C-PCM": -189.5}], "agreement": {"margin": 4.0, "all methods": {"on_each_member's_sign": {"agree": 9, "disagree": 0, "too_close_to_tell": 1}, "on_each_pair's_order": {"agree": 44, "disagree": 0, "too_close_to_tell": 1}}, "PBE0-D3(BJ) against ωB97M-V": {"on_each_member's_sign": {"agree": 9, "disagree": 0, "too_close_to_tell": 1}, "on_each_pair's_order": {"agree": 44, "disagree": 0, "too_close_to_tell": 1}, "mean_difference": 4.86, "mean_absolute_difference_as_percent_of_the_mean_size": 2.7, "mean_absolute_difference_in_changes_between_members_as_percent_of_their_mean_size": 1.7}, "r²SCAN-D4 against ωB97M-V": {"on_each_member's_sign": {"agree": 10, "disagree": 0}, "on_each_pair's_order": {"agree": 44, "disagree": 0, "too_close_to_tell": 1}, "mean_difference": 0.1, "mean_absolute_difference_as_percent_of_the_mean_size": 1.7, "mean_absolute_difference_in_changes_between_members_as_percent_of_their_mean_size": 2.7}, "LC-ωPBE-D3(BJ) against ωB97M-V": {"on_each_member's_sign": {"agree": 10, "disagree": 0}, "on_each_pair's_order": {"agree": 44, "disagree": 0, "too_close_to_tell": 1}, "mean_difference": -1.37, "mean_absolute_difference_as_percent_of_the_mean_size": 2.2, "mean_absolute_difference_in_changes_between_members_as_percent_of_their_mean_size": 3.1}, "CCSD(T) against ωB97M-V": {"on_each_member's_sign": {"agree": 10, "disagree": 0}, "on_each_pair's_order": {"agree": 44, "disagree": 0, "too_close_to_tell": 1}, "mean_difference": -1.69, "mean_absolute_difference_as_percent_of_the_mean_size": 1.9, "mean_absolute_difference_in_changes_between_members_as_percent_of_their_mean_size": 2.9}, "ωB97M-V in C-PCM against ωB97M-V": {"on_each_member's_sign": {"agree": 10, "disagree": 0}, "on_each_pair's_order": {"agree": 44, "disagree": 0, "too_close_to_tell": 1}, "mean_difference": -1.37, "mean_absolute_difference_as_percent_of_the_mean_size": 1.5, "mean_absolute_difference_in_changes_between_members_as_percent_of_their_mean_size": 2.2}}}]}